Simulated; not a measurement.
{"formula": "Sc6Rh2Ga", "space_group": "Immm", "property": "optical response and colour of a metal", "method": {"name": "r²SCAN", "program": "dft", "known_error": "In our tests on 21 metals, its reflectance near 633 nm missed the measured one by 4 percentage points in the median, but by 19 to 28 in copper, TiN and AuAl₂, and in an earlier test by 38 in VN."}, "notes": ["The spectrum is that of independent particles, without local fields or spin–orbit coupling. The free electrons' damping isn't calculated, but taken as 0.1 eV. The transitions between bands are smeared by 0.1 eV, and their lifetimes, which would smooth peaks and dips, are left out.", "A reflectance is a flat surface's at normal incidence, and the colour is that of its mirror reflection in daylight. They and ε are means over polarisations. The film is free-standing and has that mean ε, and the sunlight is AM1.5G. The sphere is far smaller than the wavelength, and a value for a range is a mean over photon energy.", "The lowest plasmon is taken as the first energy at which ε₁ rises through zero with an ε₂ under 2, or under 5 if that zero is sharp. The strongest peak of energy loss can lie far higher. Over 8 eV ε₁ often grazes zero, so the plasmon can be many eV wide, and another zero could have counted. Its energy hasn't been tested against measurement."], "values": {"unscreened_plasma_energy_of_free_electrons_eV": 1.56, "least_unscreened_plasma_energy_over_polarisations_eV": 1.32, "polarisation_of_plasmon_and_onset": "along a", "lowest_plasmon_eV": 12.9, "interband_onset_eV": null, "reflectance_percent": {"450 nm": 48, "550 nm": 53, "633 nm": 55, "650 nm": 55}, "permittivity_at_633_nm": {"ε1": -2.3, "ε2": 19}, "interband_ε2": {"0.5 eV": 55, "0.75 eV": 48, "1 eV": 42, "1.25 eV": 33, "1.5 eV": 27, "2 eV": 19, "3 eV": 12, "5 eV": 8.3}, "plasmonic_quality_−ε1/ε2_at_633_nm": 0.12, "colour_CIELAB": {"L*": 78, "a*": 0, "b*": 5, "C*": 5}, "sunlight_absorbed_by_an_opaque_piece_percent": 43, "daylight_through_a_10_nm_film_percent": 26, "width_of_hyperbolic_range_eV": 0.0, "absorption_of_a_small_sphere_in_water_um2_per_um3": {"400 to 700 nm": 17, "700 to 1350 nm": 5.0}, "mean_interband_ε2_from_800_to_2500_nm": 40}, "structure": {"cell": {"a": 8.755, "b": 8.822, "c": 9.53}, "sites": [["Sc", "8l", 0, 0.302, 0.24], ["Sc", "8m", 0.2012, 0, 0.1698], ["Sc", "8n", 0.282, 0.3195, 0], ["Rh", "4g", 0, 0.1661, 0], ["Rh", "4i", 0, 0, 0.3619], ["Ga", "2b", 0, 0.5, 0.5], ["Ga", "2d", 0.5, 0, 0.5]], "relaxed_in": "r²SCAN", "starting_structure": "a calculated one from the Alexandria database"}, "ground_state": {"method": "r²SCAN", "program": "dft", "energy_above_hull_meV_per_atom": 36, "magnetic_order": "none"}, "notes_on_the_results": {"notes": ["The free electrons' plasma energy is 1.56 eV (1.8 along a, 1.6 along b and 1.3 along c). The plasmon is given for light polarised along a, where the crystal conducts best. That polarisation's ε₁ first rises through zero at 0.64 eV, but with an ε₂ of 45 that is too damped to count as a plasmon. The lowest zero that is sharp, or has little loss, is the plasmon at 12.90 eV.", "For light polarised along a, the ε₂ of the transitions between bands is already over 1 at 0.3 eV, the lowest energy that is looked at, so no onset is given. A clear window, in which it stays under 1 just above the plasmon, is looked for only where the plasmon lies under 5 eV.", "At 633 nm, by axis, ε is −1.4 + 18i along a, 3.0 + 15i along b and −8.6 + 23i along c. Depending on the polarisation, it reflects 54% along a, 46% along b and 64% along c, a contrast of 17 points by the unrounded values.", "The absorption of a small sphere of it in water has no strong, clear peak between 0.5 and 5 eV, but rises to 63 μm² per μm³ by 5 eV. The sphere's plasmon needs ε₁ near −3.5 and a small ε₂.", "From 2.66 eV to 3.91 eV, ε₁ is negative for one polarisation and positive for another, and that is the widest of several such stretches. But to count as hyperbolic it has to be larger in size than ε₂ in both, and no such range is 0.05 eV wide. Within that stretch it comes nearest at 2.88 eV, where ε is 2.4 + 12i along a, 0.16 + 13i along b and −4.0 + 10i along c."]}, "run_times": {"this_property": ["r²SCAN single point with independent-particle optics (18 atoms, 192 k-points, 48-point k-mesh for the optics, 300 bands, k·p interpolation between the k-points): 59 s on 16 vCPUs (AMD EPYC)."]}}